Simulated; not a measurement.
{"formula": "Mg2ZrZn", "space_group": "P4mm", "property": "optical response and colour of a metal", "method": {"name": "r²SCAN", "program": "dft", "known_error": "In our tests on 21 metals, its reflectance near 633 nm missed the measured one by 4 percentage points in the median, but by 19 to 28 in copper, TiN and AuAl₂, and in an earlier test by 38 in VN."}, "notes": ["The spectrum is that of independent particles, without local fields or spin–orbit coupling. The free electrons' damping isn't calculated, but taken as 0.1 eV. The transitions between bands are smeared by 0.1 eV, and their lifetimes, which would smooth peaks and dips, are left out.", "A reflectance is a flat surface's at normal incidence, and the colour is that of its mirror reflection in daylight. They and ε are means over polarisations. The film is free-standing and has that mean ε, and the sunlight is AM1.5G. The sphere is far smaller than the wavelength, and a value for a range is a mean over photon energy. The dip is the lowest clear local minimum from 390 to 750 nm, and its place is only rough.", "The lowest plasmon is taken as the first energy at which ε₁ rises through zero with an ε₂ under 2, or under 5 if that zero is sharp. The strongest peak of energy loss can lie far higher. Over 8 eV ε₁ often grazes zero, so the plasmon can be many eV wide, and another zero could have counted. Its energy hasn't been tested against measurement."], "values": {"unscreened_plasma_energy_of_free_electrons_eV": 4.41, "least_unscreened_plasma_energy_over_polarisations_eV": 2.72, "polarisation_of_plasmon_and_onset": "across c", "lowest_plasmon_eV": 13.31, "interband_onset_eV": null, "reflectance_percent": {"450 nm": 62, "550 nm": 59, "633 nm": 57, "650 nm": 56}, "permittivity_at_633_nm": {"ε1": 1.9, "ε2": 26}, "dip_in_reflectance": {"wavelength_nm": 700, "reflectance_percent": 55}, "interband_ε2": {"0.5 eV": 42, "0.75 eV": 37, "1 eV": 37, "1.25 eV": 33, "1.5 eV": 26, "2 eV": 26, "3 eV": 19, "5 eV": 3.4}, "colour_CIELAB": {"L*": 81, "a*": -1, "b*": -3, "C*": 3}, "sunlight_absorbed_by_an_opaque_piece_percent": 38, "daylight_through_a_10_nm_film_percent": 16, "width_of_hyperbolic_range_eV": 0.0, "absorption_of_a_small_sphere_in_water_um2_per_um3": {"400 to 700 nm": 11, "700 to 1350 nm": 4.9}, "mean_interband_ε2_from_800_to_2500_nm": 35}, "structure": {"cell": {"a": 3.128, "c": 8.218}, "sites": [["Mg", "1a", 0, 0, 0], ["Mg", "1b", 0.5, 0.5, 0.2789], ["Zr", "1a", 0, 0, 0.5652], ["Zn", "1b", 0.5, 0.5, 0.7873]], "relaxed_in": "r²SCAN", "starting_structure": "a calculated one from the Alexandria database"}, "ground_state": {"method": "r²SCAN", "program": "dft", "energy_above_hull_meV_per_atom": 43, "magnetic_order": "none"}, "notes_on_the_results": {"notes": ["The free electrons' plasma energy is 4.41 eV (5.1 across c and 2.7 along c). The plasmon is given for light polarised across c, where the crystal conducts best. That polarisation's ε₁ first rises through zero at 1.65 eV, but with an ε₂ of 21 that is too damped to count as a plasmon. The lowest zero that is sharp, or has little loss, is the plasmon at 13.31 eV.", "Up to 8 eV, the mean ε₂ of the transitions between bands has a local peak of 48 at 0.6 eV. For light polarised across c, the ε₂ of the transitions between bands is already over 1 at 0.3 eV, the lowest energy that is looked at, so no onset is given. A clear window, in which it stays under 1 just above the plasmon, is looked for only where the plasmon lies under 5 eV.", "The absorption of a small sphere of it in water has no strong, clear peak between 0.5 and 5 eV, but rises to 114 μm² per μm³ by 5 eV. The sphere's plasmon needs ε₁ near −3.5 and a small ε₂.", "From 0.32 eV to 1.64 eV, ε₁ is negative for one polarisation and positive for another, and that is the widest of several such stretches. But to count as hyperbolic it has to be larger in size than ε₂ in both, and no such range is 0.05 eV wide. Within that stretch it comes nearest at 0.78 eV, where ε is −24 + 41i across c and 20 + 34i along c."]}, "run_times": {"this_property": ["r²SCAN single point with independent-particle optics (4 atoms, 726 k-points, 363-point k-mesh for the optics, 52 bands, k·p interpolation between the k-points): 34 s on 4 vCPUs (AMD EPYC)."]}}